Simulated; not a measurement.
{"formula": "ScFe2Si2", "space_group": "I4/mmm", "property": "magnetocrystalline anisotropy and orbital moments", "method": {"name": "r²SCAN with spin–orbit coupling, in the projected form, by second variation, summed by tetrahedra", "program": "dft", "known_error": "On 20 ferromagnetic metals in our tests, given their measured structures and orders, it had the measured easy direction for 16 and the anisotropy constant within a factor of two for 10, but another order can reverse its sign. r²SCAN has no unique form for spins that can tilt. On 60 random magnets with small cells, in the DFT code but with smearing, older PAW data and coarser k-meshes, the spin–orbit part in its multicollinear form, which we trust less, differed from the projected form's by a median of 21%, and had the other sign for 6. In the projected form, second variation came within 10% of self-consistent runs for 56 of the 58 of those that had both."}, "notes": ["The anisotropy is for 0 K, and includes the dipolar energy. We haven't tested the orbital moments against measurements.", "The remaining notes are on the crystal's structure and ground state.", "r²SCAN puts the magnetic metals Cr, Fe and Co too low in energy beside many of their compounds, so one that has been made can seem unstable, most of all where that element is among its competing phases.", "r²SCAN can give a metal moments that are too large, or that the real one lacks, and can choose the wrong order."], "values": {"anisotropy_constant_MJ_per_m3": -0.18, "anisotropy_energy_meV_per_magnetic_atom": -0.041, "easy_plane_at_right_angles_to": "c", "direction_is_clear_of_the_k_point_error": true, "field_that_turns_it_out_of_the_plane_T": 0.58, "spin_magnetisation_T": 0.79, "orbital_moments_μB": {"spins along c": {"Sc": 0.006, "Fe": 0.059}, "spins along a": {"Sc": 0.013, "Fe": 0.056}}}, "structure": {"cell": {"a": 3.705, "c": 10.472}, "sites": [["Sc", "2a", 0, 0, 0], ["Fe", "4d", 0, 0.5, 0.25], ["Si", "4e", 0, 0, 0.3903]], "relaxed_in": "r²SCAN", "starting_structure": "a calculated one from the Alexandria database"}, "ground_state": {"method": "r²SCAN", "program": "dft", "energy_above_hull_meV_per_atom": 30, "magnetic_order": "ferromagnetic"}, "notes_on_the_results": {"notes": ["Spin–orbit coupling is added to the collinear state by second variation. In r²SCAN the spin moments within atomic spheres are Sc 0.04, Fe 2.51, Si −0.05 μB.", "The spins lie in the plane at right angles to c. Along c they cost 0.041 meV per magnetic atom more, so K = −0.182 MJ/m³, to within about 0.001 from the k-points and how they are summed.", "In meV per magnetic atom, the energy along a less that along c is made of +0.021 from spin–orbit coupling in second variation with smearing, +0.000 from removing the smearing and −0.062 from the dipolar fields between the atoms (without a sample's shape). Half the change in each element's spin–orbit energy is Sc −0.011, Fe +0.034, Si −0.002. That splits what two elements cause together equally between them, and would add up to the first part if second order were exact.", "Orbital moments are means over a site's atoms, projected on orthogonalised (Löwdin) atomic orbitals, in second variation, and positive where parallel to the atom's spin.", "As a magnet it has no easy axis, and so no magnetic hardness.", "The dipolar part is summed over the spin density of the run without spin–orbit coupling. It leaves out each atom's field on itself, taking an atom to be all the points that lie nearest to it. With touching spheres as the atoms, it would be −0.061 meV per magnetic atom, in place of −0.062.", "In its projected form, r²SCAN sees the spin density only along the direction that is being tested, so a tilt of the spins away from that direction has no exchange field.", "The finest k-mesh has 4,096 points. The directions' energies are summed on it by tetrahedra, which have no smearing but converge more slowly with the k-mesh. The density, the spin and orbital moments and the elements' shares have a Gaussian smearing of 0.1 eV. The PAW data and the cutoff, of 561 eV, are the defaults of the DFT code.", "The remaining notes are on the crystal's structure and ground state.", "The crystal lies 30 meV per atom above another structure of this formula, a measured one (COD 8104171) in space group Pbcm."]}, "run_times": {"this_property": ["r²SCAN single point (5 atoms, 512 k-points, spin-polarised): 8 s on 4 vCPUs (Intel Xeon).", "NumPy and SciPy, dipolar sum over the spin density: 2 s on 4 vCPUs (Intel Xeon).", "r²SCAN single point with force-theorem magnetic anisotropy, continued from the converged state, 2 runs (5 atoms, 512 k-points, spin-polarised): 20 s and 60 s (4,096-point k-mesh for the non-self-consistent bands) on 4 vCPUs (Intel Xeon).", "Together these used 6.0 vCPU-minutes."]}}